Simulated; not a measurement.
{"formula": "YAgIn2", "space_group": "P4/mmm", "property": "Bader charges", "method": {"name": "r²SCAN, with Bader's analysis of the density", "program": "our DFT code", "known_error": "In our tests on over 100 crystals, our DFT code's and VASP's mean charges of an element differed by 0.01 e in the median, and by about 0.3 e at most, in perchlorates, where our DFT code's match a calculation with all the electrons."}, "notes": ["A Bader charge is not an oxidation state: in a salt it's usually smaller, and in an alloy it also counts how the atoms share the space.", "Our own script averages the atoms' charges, and gives any maximum of the density on a bond between two like atoms of a non-metal or metalloid to those atoms.", "Electrons between the atoms, as in an electride, count as an atom's unless the density has a maximum there."], "caution": "The crystal's structure or ground state is in some doubt; see the notes after the results.", "values": {"mean_charges_e": {"Y": 1.54, "Ag": -0.67, "In": -0.43}, "mean_basin_volumes_Å3": {"Y": 16.6, "Ag": 24.1, "In": 25.9}}, "structure": {"cell": {"a": 4.525, "c": 4.518}, "sites": [["Y", "1a", 0, 0, 0], ["Ag", "1c", 0.5, 0.5, 0], ["In", "2e", 0, 0.5, 0.5]], "relaxed_in": "r²SCAN", "starting_structure": "a calculated one from the Alexandria database"}, "ground_state": {"method": "r²SCAN", "program": "our DFT code", "energy_above_hull_meV_per_atom": 50, "magnetic_order": "none"}, "notes_on_the_results": {"notes": ["The remaining notes are on the crystal's structure and ground state.", "Another structure of this formula, one from Alexandria in space group I4/mmm, lies 47 meV per atom below the crystal."]}, "run_times": {"this_property": ["Our DFT code, r²SCAN single point with Bader charges (4 atoms, 2,304 k-points): 24 s on 4 vCPUs (Intel Xeon)."]}}